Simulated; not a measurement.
{"formula": "C10H12AgF4N2NbO3", "space_group": "Cmme", "property": "effective masses", "method": {"name": "r²SCAN+rVV10 without spin–orbit coupling or phonons, as the bare bands' conductivity masses, averaged over each edge's carriers at 300 K", "program": "The DFT code and BoltzTraP2 26.3.1", "known_error": "We have no test on bands as narrow as its holes', whose masses depend strongly on the functional, and whose real carriers often hop as small polarons, while in our tests the electrons' masses of 12 semiconductors were 8% off HSE06's."}, "notes": ["A carrier's mass is the harmonic mean over directions.", "The distance to the next band is the least at one k-point, among the states within 0.1 eV of the edge.", "Values are capped at 50 mₑ. A heavier mass is only rough, and the interpolation's noise can make it far too light.", "Coordinates of k are in the reciprocal axes of the conventional cell.", "The remaining notes are on the crystal's structure and ground state.", "r²SCAN+rVV10 puts Cu's and Ag's filled d levels too high, so such a compound's gap is typically 0.6 to 1.1 eV too narrow, and can close."], "caution": "Some of these results are doubtful; see the notes after them.", "values": {"electron_mass_mₑ": 1.7, "electron_masses_by_direction_mₑ": {"along c": 0.59, "along b": 9.7, "along a": "over 50"}, "electron_density_of_states_mass_mₑ": 5.9, "effective_density_of_conduction_states_at_300_K_per_cm3": 3.6e+20, "conduction_bottom_at": "Γ", "distance_to_the_next_conduction_band_eV": 0.0, "hole_mass_mₑ": 6.2, "hole_masses_by_direction_mₑ": {"along c": 2.1, "along b": "over 50", "along a": "over 50"}, "hole_density_of_states_mass_mₑ": 8.2, "effective_density_of_valence_states_at_300_K_per_cm3": 5.9e+20, "valence_top_at": "zone-boundary point k = (0, 0, 0.5)", "distance_to_the_next_valence_band_eV": 0.0}, "structure": {"cell": {"a": 15.96, "b": 22.544, "c": 3.871}, "sites": [["Ag", "4e", 0.25, 0.25, 0], ["Nb", "4g", 0, 0.25, 0.4401], ["C", "8j", 0.25, 0.0326, 0], ["C", "16o", 0.1827, 0.0643, 0.8635], ["C", "16o", 0.1851, 0.1256, 0.8675], ["O", "4g", 0, 0.25, 0.9784], ["O", "8m", 0, 0.0512, 0.2183], ["N", "8j", 0.25, 0.1559, 0], ["H", "8m", 0, 0.049, 0.9697], ["H", "8m", 0, 0.0932, 0.2718], ["H", "16o", 0.1298, 0.0414, 0.7488], ["H", "16o", 0.1344, 0.1517, 0.7604], ["F", "8m", 0, 0.1642, 0.4915], ["F", "8n", 0.1201, 0.25, 0.495]], "relaxed_in": "r²SCAN+rVV10", "starting_structure": "a measured one from the Crystallography Open Database"}, "ground_state": {"method": "r²SCAN+rVV10", "program": "dft", "energy_above_hull_meV_per_atom": 194, "magnetic_order": "none"}, "notes_on_the_results": {"notes": ["Electrons, whose edge lies at Γ: 0.59 mₑ along c, 9.66 along b and 140 along a, with a harmonic mean of 1.67. Their density-of-states mass, with all bands and valleys, is 5.86 mₑ. At the edge's own wavevector, the next band lies 0.01 eV higher. Among the states within 0.1 eV of the edge, that vertical distance falls to zero.", "Holes, whose edge lies at the zone-boundary point k = (0, 0, 0.5): 2.12 mₑ along c, 110 along b and 2600 along a, with a harmonic mean of 6.24. Their density-of-states mass, with all bands and valleys, is 8.21 mₑ. At the edge's own wavevector, the next band lies 0.01 eV lower. Among the states within 0.1 eV of the edge, that vertical distance falls to zero.", "HSE06 puts the valence top at zone-boundary point k = (0, 1, 0.5), so the holes' masses may differ from these.", "With spin–orbit coupling the conduction bottom is at the zone-boundary point k = (0, 1, 0), so the electrons' masses may differ from these.", "The remaining notes are on the crystal's structure and ground state.", "The crystal's relaxation began in space group C2/m with 66 atoms in the primitive cell, and ended within 0.03 Å of the higher symmetry of space group Cmme."]}, "run_times": {"this_property": ["r²SCAN+rVV10 single point with band energies, 6 runs (66 atoms, 18 k-points): from 26 s (bands at 33 k-points) to 64 s (bands at 320 k-points) on 16 vCPUs (AMD EPYC), summing to 5.1 min.", "BoltzTraP2, band interpolation and Boltzmann transport (66 atoms, 10 bands, 610 irreducible k-points): 15 s on 4 vCPUs (Intel Xeon).", "Together these used 83 vCPU-minutes."]}}